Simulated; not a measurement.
{"formula": "Y3Sc3Ni", "space_group": "C2/m", "property": "orbital make-up of the electronic states", "method": {"name": "r²SCAN, with Löwdin's projections of the states", "program": "our DFT code", "known_error": "In our tests on 61 crystals, our DFT code and VASP agreed within 0.05 eV on a centre and 1 point on a share nine times in ten, but another choice of orbitals often changes a share by 10 to 60% of itself, and typically moves a centre by 0.1 eV, or by 0.3 for an early metal's d and 0.7 for a metal's p."}, "notes": ["Our DFT code projects the states on free atoms' orbitals, made orthogonal by Löwdin's method, and our own script averages over energy, so counts and shares are approximate.", "A shell's centre is the mean energy of the middle 80% of its filled states, over all its element's atoms, and its marks are the means around their 10% and 90% points. Its count includes its share of the bonds, so a formally empty shell has one too.", "Energies are from the Fermi level, and states are counted down to −12 eV, or −17 for Y 4d and Sc 3d. A shell may have gaps between its marks, so its centre is a mean and needn't be a level. Weight in a distant band can pull a mark far out, and the centre too.", "Densities of states are of both spins, and are converged to about 5%, except beside narrow peaks and in dips. Those at the Fermi level are averaged over about 0.1 eV, so beside a steep edge they take in its tail.", "The rest of the states lies in shells that aren't named, such as most elements' outer s, or in no orbital, as between the atoms. Most metals' empty p shells aren't projected on, so their neighbours' counts and shares take in part of that weight.", "The d shells of Y and Sc are wide enough to take in part of the neighbours' states, so their weight in the filled states and at the Fermi level can be too high.", "The remaining notes are on the crystal's structure and ground state.", "r²SCAN can give a metal moments that are too large, or that the real one lacks, and can choose the wrong order."], "caution": "The crystal's structure or ground state is in some doubt; see the notes after the results.", "values": {"filled_shells": {"Y 4d": {"electrons_per_atom": 2.2, "centre_eV": -1.23, "lower_mark_eV": -2.7, "upper_mark_eV": -0.2}, "Sc 3d": {"electrons_per_atom": 1.7, "centre_eV": -1.03, "lower_mark_eV": -2.5, "upper_mark_eV": -0.2}, "Ni 3d": {"electrons_per_atom": 8.8, "centre_eV": -2.32, "lower_mark_eV": -2.6, "upper_mark_eV": -1.7}}, "states_at_the_fermi_level_per_eV_per_atom": 1.06, "mean_states_per_eV_per_atom_in_ranges_from_the_fermi_level": {"−1.5 to 0 eV": 1.0, "−0.3 to 0 eV": 1.14, "0 to 0.3 eV": 1.16, "0 to 1.5 eV": 1.37}, "shares_at_the_fermi_level_percent": {"Sc 3d": 39, "Y 4d": 37, "Ni 3d": 6, "the rest": 18}, "states_at_the_fermi_level_per_eV_per_atom_of_its_element": {"Y 4d": 0.92, "Sc 3d": 0.97, "Ni 3d": 0.44}}, "structure": {"cell": {"a": 11.031, "b": 5.023, "c": 13.709, "beta": 105.64}, "sites": [["Y", "4i", 0.0156, 0, 0.3743], ["Y", "4i", 0.3085, 0, 0.7127], ["Y", "4i", 0.35, 0, 0.0035], ["Sc", "4i", 0.0532, 0, 0.1255], ["Sc", "4i", 0.3344, 0, 0.4653], ["Sc", "4i", 0.3663, 0, 0.2354], ["Ni", "4i", 0.1503, 0, 0.8312]], "relaxed_in": "r²SCAN", "starting_structure": "a calculated one from the Open Quantum Materials Database"}, "ground_state": {"method": "r²SCAN", "program": "our DFT code", "energy_above_hull_meV_per_atom": 116, "magnetic_order": "antiferromagnetic"}, "notes_on_the_results": {"notes": ["Within 1.5 eV of the Fermi level the density of states, per eV and atom and averaged over about 0.1 eV, is highest (1.56) at +0.95 eV. Within 1.5 eV of the Fermi level it is lowest (0.70) at −1.35 eV.", "The remaining notes are on the crystal's structure and ground state.", "The crystal's relaxation moved far from the starting structure."]}, "run_times": {"this_property": ["Our DFT code, r²SCAN single point with density of states (28 atoms, 196 k-points, 1,014-point k-mesh for the density of states, spin-polarised): 26 min on 16 vCPUs (Intel Xeon)."]}}